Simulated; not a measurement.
{"material": "amorphous Hf₈₉Al₁₁ oxynitride with 43% N", "nominal_atomic_percent": {"Al": 4.23, "Hf": 34.22, "N": 26.47, "O": 35.08}, "how_its_cells_were_made": "The learned potential PET-MAD-S 1.6 cooled 6 melts of about 99 atoms (starting temperature 4300 to 4500 K) at 95 to 290 K/ps, with its pressure corrected to DFT's, to 45% of their starting temperature, and then to 300 K in a few ps. VASP, in r²SCAN+rVV10 without spin, then relaxed each glass's atoms and volume at 0 K. Springs kept the hot anions from pairing. So fast a quench leaves more disorder than a real glass has, and the composition may really crystallise or unmix.", "cell": "Number 4 of 6. One cell's values scatter about the glass's.", "atoms_in_the_cell": {"Al": 4, "Hf": 34, "N": 26, "O": 35}, "structure": {"method": "A learned potential's quench, last relaxed in r²SCAN+rVV10 by our DFT code.", "cubic_cell_side_angstrom": 10.804, "positions_angstrom": {"Al": [[8.31, 5.42, 1.36], [4.0, 7.29, 9.78], [6.28, 9.3, 9.6], [7.61, 7.19, 9.6]], "Hf": [[0.92, 8.64, 3.11], [10.53, 2.86, 6.19], [0.45, 3.55, 1.31], [3.43, 2.42, 6.86], [2.96, 6.4, 2.33], [0.77, 10.78, 6.12], [3.66, 10.77, 9.03], [4.14, 8.36, 4.94], [2.0, 3.49, 4.13], [3.1, 1.5, 1.01], [9.17, 10.5, 8.34], [2.5, 5.29, 7.26], [9.92, 5.85, 4.22], [0.87, 9.4, 10.73], [8.73, 1.43, 0.39], [6.12, 2.04, 8.86], [5.94, 7.5, 1.55], [6.02, 3.64, 1.14], [2.07, 8.34, 7.38], [0.86, 1.45, 9.29], [10.12, 6.94, 7.64], [6.37, 10.7, 2.46], [4.94, 4.11, 4.7], [9.08, 4.3, 9.56], [8.84, 8.65, 1.8], [6.07, 10.57, 6.34], [7.95, 4.65, 6.68], [9.09, 9.05, 5.31], [3.45, 0.48, 4.03], [0.94, 6.33, 10.44], [3.37, 4.16, 10.19], [8.07, 2.6, 3.45], [0.25, 0.81, 3.02], [5.62, 6.86, 7.16]], "N": [[10.56, 10.06, 4.38], [7.93, 3.86, 0.33], [2.78, 6.0, 9.29], [10.39, 9.19, 7.0], [8.22, 6.01, 8.33], [1.55, 3.81, 6.14], [5.78, 7.46, 9.23], [0.45, 7.99, 9.23], [5.62, 10.48, 8.41], [5.06, 10.25, 4.45], [3.65, 7.13, 6.71], [5.96, 8.45, 6.14], [1.72, 2.24, 2.4], [8.06, 7.16, 0.62], [3.69, 2.37, 4.78], [3.48, 4.91, 3.69], [0.64, 1.69, 4.84], [1.43, 7.72, 1.22], [2.33, 0.76, 7.73], [9.85, 7.67, 3.35], [9.73, 2.18, 2.15], [2.18, 0.14, 10.53], [10.29, 0.07, 10.02], [10.43, 1.32, 7.52], [5.41, 1.86, 7.0], [2.53, 9.62, 5.72]], "O": [[4.47, 0.71, 2.25], [7.11, 8.73, 2.85], [10.12, 5.26, 0.6], [1.07, 6.72, 6.68], [0.52, 4.71, 3.25], [6.25, 3.42, 3.31], [6.39, 5.4, 5.77], [1.81, 2.79, 10.65], [0.01, 5.3, 8.84], [6.88, 1.76, 1.44], [2.03, 10.41, 2.83], [4.44, 1.53, 10.07], [9.0, 7.11, 5.81], [7.52, 0.75, 3.87], [4.19, 6.83, 0.68], [8.62, 4.93, 3.1], [4.66, 7.52, 3.11], [8.56, 3.06, 5.33], [6.4, 5.53, 1.7], [2.03, 5.03, 0.94], [5.79, 9.35, 0.54], [8.01, 8.92, 9.19], [8.05, 10.44, 6.46], [10.21, 2.74, 10.22], [9.89, 4.94, 6.22], [4.05, 3.34, 1.18], [3.19, 8.76, 9.12], [2.69, 3.48, 8.45], [7.79, 1.01, 9.4], [8.16, 10.49, 1.28], [4.22, 4.43, 6.64], [10.6, 9.81, 1.67], [7.88, 3.33, 8.16], [2.27, 7.46, 3.93], [5.4, 3.87, 9.83]]}}, "density": {"method": "The volume that VASP's r²SCAN+rVV10 gave after the learned potential's quench.", "known_error": "It was 4% from the measured density (root mean square) in 45 oxide glasses and dense films.", "g_per_cm3": 9.35}, "thermal_conductivity": {"method": "Calculated by the harmonic theory of Allen and Feldman, in r²SCAN+rVV10 without spin, by our plane-wave PAW DFT code. That relaxed the cell's atoms again at its volume, to 0.003 eV/Å, and found its force constants by perturbation theory, at 500 eV and Γ. They were interpolated to 4×4×4 wavevectors, with the long-ranged forces of the Born charges. A mode's diffusivity sums its couplings to the others by the heat flux, and we gave that sum's delta function a Gaussian's standard deviation of 1.2 meV, which is four spacings of the lower half of the modes. The modes have Bose–Einstein statistics, and the structure is frozen at every temperature. Anharmonicity, the long free paths of sound waves, any electrons' heat and a film's interfaces are left out.", "known_error": "It usually reads low, and it failed its check on films. For about 55 bulk oxide glasses at room temperature, it gave a median 0.8 of the measured value, and 0.65 to 1.1 for eight in ten. About a quarter of those were measured as diffusivities, which we multiplied by our own heat capacities. For 19 oxide and nitride films the median was 0.8 too, but that range was 0.5 to 1.6, and it predicted the changes between one laboratory's films no better than assuming none. In–Zn and In–Ga–Zn oxides read 0.45 to 0.75, and no oxide of Hf or Zr could be checked. Other temperatures are nearly unchecked, and the cold values can be much lower still, as Si₃N₄'s was at 100 K.", "cautions": ["Some of these results are doubtful; see the notes after them."], "at_300_k_w_per_m_k": 0.765, "along_x_y_and_z_at_300_k_w_per_m_k": [0.759, 0.797, 0.739], "by_temperature_w_per_m_k": {"100 K": 0.374, "150 K": 0.511, "200 K": 0.62, "250 K": 0.704, "300 K": 0.765, "400 K": 0.844, "500 K": 0.888, "600 K": 0.915}, "notes_on_the_results": {"cautions": ["In this cell, the Bragg reflections are near or over our limit for a glass, so there may be some crystalline order."]}}, "dielectric_response": {"method": "Perturbation theory in r²SCAN+rVV10 by our DFT code, on a shifted 2×2×2 mesh, with the ions' part from the harmonic modes at Γ. One soft mode can dominate that part in a cell.", "known_error": "These weren't themselves checked against measurements. In 356 oxide cells both constants were a median 2% above those of a method in VASP, whose static constant erred by about 25% against measured oxides. That one was 1.6 to 1.8 times too high for five of nine films with much La or Zr, and only 0.4 to 0.6 of the four highest measured constants, those of Nb₂O₅, SrTa₂O₆, LaLuO₃ and a bismuth borate.", "electronic_dielectric_constant": 5.51, "static_dielectric_constant": 20.1, "mean_born_charges_e": {"Al": 2.87, "Hf": 4.77, "N": -3.13, "O": -2.64}}, "notes_on_the_results": {"remarks": ["1 of the 6 melts showed Bragg peaks at first, and ended amorphous only when cooled again, faster."]}, "run_times": ["r²SCAN+rVV10 relaxation, perturbation theory with a field and Allen–Feldman sums in our DFT code (99 atoms): 908 s on 16 vCPUs (AMD EPYC)."]}